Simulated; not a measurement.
{"formula": "W2C", "space_group": "Pbcn", "property": "electric field gradients and quadrupole couplings", "method": {"name": "r²SCAN", "program": "dft", "known_error": "In our tests on 74 crystals, 83 quadrupole couplings of various elements lay typically 10% from the measured ones, and within 25% four times in five, though small ones can be far off."}, "notes": ["The gradients are for atoms at rest. Vzz is the tensor's principal value of largest size.", "Spin–orbit coupling is left out, which can move the gradients at and beside W. In our tests it moved some heavy elements' by next to nothing, and Bi's in Bi₂Se₃ by over half.", "We haven't compared a gradient at W with measurement, so the known error doesn't cover it."], "caution": "Some of these results are doubtful; see the notes after them.", "values": {"sites": {"W": {"Vzz_1e21_V_per_m2": -14.8, "asymmetry": 0.44}, "C": {"Vzz_1e21_V_per_m2": 0.25, "asymmetry": 0.67, "Vzz_axis": "at 51° to its shortest bond (to W)"}}}, "structure": {"cell": {"a": 4.717, "b": 6.081, "c": 5.205}, "sites": [["W", "8d", 0.2443, 0.1236, 0.081], ["C", "4c", 0, 0.379, 0.25]], "relaxed_in": "r²SCAN", "starting_structure": "a calculated one from the Materials Project"}, "ground_state": {"method": "r²SCAN", "program": "dft", "energy_above_hull_meV_per_atom": 110, "magnetic_order": "none"}, "notes_on_the_results": {"notes": ["By Löwdin's projections, C's p orbital along the axis of Vzz holds 1.15 electrons, and the two across it 1.16 each on average. These counts move charge from anions to cations, so they compare only between sites with like neighbours, and to about 0.03 electron. So small an imbalance says little about the gradient.", "At W, a coarser mesh of k-points may change the gradient by up to a quarter, or by 0.04 × 10²¹ V/m² where it is small."]}, "run_times": {"this_property": ["r²SCAN single point with electric field gradients (12 atoms, 1,260 k-points): 8 s on 16 vCPUs (AMD EPYC).", "r²SCAN single point with electric field gradients (12 atoms, 588 k-points): 17 s on 4 vCPUs (AMD EPYC).", "r²SCAN single point (12 atoms, 588 k-points): 31 s on 4 vCPUs (Intel Xeon).", "Together these used 5.3 vCPU-minutes."]}}